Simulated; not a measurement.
{"formula": "ScCrBr6", "space_group": "P-31c", "property": "Bader charges", "method": {"name": "r²SCAN+U+rVV10 (U = 1 eV on Cr), with Bader's analysis of the density", "program": "our DFT code", "known_error": "In our tests on over 100 crystals, our DFT code's and VASP's mean charges of an element differed by 0.01 e in the median, and by about 0.3 e at most, in perchlorates, where our DFT code's match a calculation with all the electrons."}, "notes": ["A Bader charge is not an oxidation state: in a salt it's usually smaller, and in an alloy it also counts how the atoms share the space.", "Our own script averages the atoms' charges, and gives any maximum of the density on a bond between two like atoms of a non-metal or metalloid to those atoms.", "The remaining notes are on the crystal's structure and ground state.", "In our tests on five chlorides and bromides, the gap in r²SCAN with a U was up to 1.5 eV too narrow.", "r²SCAN+U+rVV10 can choose the wrong magnetic order, or give one to a crystal that really has none."], "caution": "The crystal's structure or ground state is in some doubt; see the notes after the results.", "structure": {"cell": {"a": 6.495, "c": 12.47}, "sites": [["Sc", "2c", "1/3", "2/3", 0.25], ["Cr", "2a", 0, 0, 0.25], ["Br", "12i", 0.0096, 0.3195, 0.1314]], "relaxed_in": "r²SCAN+U+rVV10 (U = 1 eV on Cr)", "starting_structure": "a calculated one, made by putting other elements into a structure from the Materials Project or the Crystallography Open Database and relaxing it with the learned potential PET-OMat"}, "values": {"mean_charges_e": {"Sc": 1.91, "Cr": 1.49, "Br": -0.57}, "mean_basin_volumes_Å3": {"Sc": 10.2, "Cr": 10.1, "Br": 34.5}}, "ground_state": {"method": "r²SCAN+U+rVV10", "program": "our DFT code", "energy_above_hull_meV_per_atom": 12, "magnetic_order": "antiferromagnetic", "kind_of_order_is_decided_in_this_method": false}, "notes_on_the_results": {"notes": ["The remaining notes are on the crystal's structure and ground state.", "The magnetic order is undecided, since the lowest states are too close to rank with confidence.", "The gap depends on the order: in r²SCAN+U+rVV10 and on the same k-points, another state, with a net moment of 3.0 μB per formula unit, has a gap that is 0.10 eV narrower."]}, "run_times": {"this_property": ["Our DFT code, r²SCAN+U+rVV10 single point with Bader charges (16 atoms, 108 k-points, spin-polarised): 24 s on 16 vCPUs (AMD EPYC)."]}}